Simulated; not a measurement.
{"material": "amorphous Al₂SiO₅", "defect": "H in place of O", "method": "These results are calculated by density functional theory, in the hybrid HSE06 unless a key names another functional. The film is modelled by 6 periodic cells, with no surface, which were chosen from 8 for a low energy, a wide gap and few dangling bonds. First the learned potential PET-MAD-S 1.6 quenched them from the melt at about 70 K/ps, with springs to keep hot anions from pairing. r²SCAN then aged each by keeping whichever of over 100 local disturbances lowered it, and r²SCAN+rVV10 relaxed it to zero stress. Plain r²SCAN then relaxed its atoms once more. Each site is a random O atom of a cell. The film only relaxes about the defect, and isn't melted or annealed with it, so an impurity that was there during growth may be bonded otherwise. Our plane-wave PAW DFT code relaxed each charge at fixed volume and spin, first in r²SCAN (500 eV) from distorted starts and from the neighbouring charges' structures, and then in HSE06 (450 eV) from the best of those, at the k-point (¼, ¼, ¼), with Γ too for the band edges. Spin–orbit coupling and zero-point motion are left out. Charged cells have Kumagai and Oba's correction, and vertical levels that of Gake et al., both in our own code, with the film's dielectric constants from perturbation theory in r²SCAN, at Γ in one to three of its cells.", "known_error": "In our tests, mostly on vacancies, H and main-group guests in oxides and nitrides, a site's thermodynamic level in HSE06 moved by 0.05 eV in VASP at the same structures (root mean square), by 0.2 in a cell four times as large, and by 0.2 with 60% more starts, which moved a mean of six sites by 0.1. Most hardly moved, and a few by 1 eV or more. Those starts moved HSE06's vertical levels by 0.4 eV, and formation energies in both HSE06 and r²SCAN by 0.2, apart from two sites in Si₃N₄. Where we compared them, HSE06's gaps of such cells lay from about 1.5 eV under measured ones (SiO₂ and AlN) to about 1 over (Nb₂O₅), so whether a level near an edge is in a real film's gap isn't settled.", "check_against_measurements": "In HSE06, eleven vertical levels in amorphous oxides were 0.9 eV from measured absorption, photoemission and detrapping energies (root mean square), which misses our bar of 0.6, though an absorption also has the attraction that these leave out. The error in a change was 1.2 eV, against 2.1 for predicting none. HSE06's thermodynamic levels in two silicate glasses failed against redox potentials in melts: under 80% of pairs were in order, and changes were worse than predicting none. A melt compensates each charge and these cells don't, and the errors follow the defect's charge, by about 1 eV for each unit.", "warnings": ["Some of these results are doubtful; see the notes after them."], "definitions": "A level is the Fermi level at which two relaxed charges are equal in energy, whatever barrier lies between them. A vertical level keeps the atoms of its first charge, and has no attraction between electron and hole. Each method's edges are its own highest filled and lowest empty levels of the same cell with nothing added. They can be tail states, and they and the film's own traps can lie on the miscoordinated atoms that a fast quench leaves. U is the level at which a charge gains an electron less that at which it loses one. It is given only at sites where every carrier is on or beside the defect, so its mean needn't be the difference of the mean levels. A carrier counts as spread if under about half of it lies in a sphere of 15 atoms' volume. So small a cell can't hold a shallow, hydrogen-like state. A state with no unpaired electron is spin-restricted. Each method has its own state of each charge, which is the lowest that it found, except that one with a spread carrier has to be 0.7 eV lower to count, and one with a carrier trapped elsewhere 0.5 eV. Charges that weren't tried can be lower, as the film itself can trap further carriers. A bond is any contact within 0.45 Å of the covalent radii's sum that no third atom bridges at over 80°. Formation energies have the Fermi level at the method's own valence edge, and exchange atoms with H₂ molecules and O₂ molecules. They leave out what the glass itself gained, where undoing the defect shows a gain. An atom's spin or share is that in its Voronoi cell.", "charges_tried": ["+1", "0", "−1"], "site": "6 of 6", "place_angstrom": [10.93, 9.98, 6.81], "bonds_of_the_O_that_was_there_in_r2scan": "Si at 1.70, Al at 1.85, Al at 2.04 Å", "the_host_cells_atoms_by_number_of_bonds_in_r2scan": {"Al": {"4": 16, "5": 12}, "O": {"2": 30, "3": 40}, "Si": {"4": 14}}, "structure_before_relaxing_made_from_the_r2scan_host": {"lattice_angstrom": [[10.756, -0.027, -0.294], [-0.025, 11.6, -0.233], [-0.302, -0.238, 11.063]], "positions_angstrom": {"Al1": [3.7, 5.44, 9.63], "Al2": [6.23, 11.25, 5.33], "Al3": [1.6, 9.46, 2.93], "Al4": [10.2, 5.68, 7.86], "Al5": [1.47, 8.46, 7.43], "Al6": [0.37, 2.88, 9.09], "Al7": [8.28, 5.24, 5.98], "Al8": [6.31, 8.05, 1.37], "Al9": [2.16, 4.86, 0.36], "Al10": [10.16, 1.67, 4.22], "Al11": [3.55, 9.55, 9.63], "Al12": [0.6, 6.33, 2.18], "Al13": [4.52, 2.44, 5.74], "Al14": [3.62, 1.54, 2.77], "Al15": [4.08, 5.71, 5.46], "Al16": [8.96, 6.62, -0.29], "Al17": [0.92, 7.25, 9.82], "Al18": [1.61, 6.89, 4.69], "Al19": [8.89, 1.44, 1.36], "Al20": [6.4, 11.24, 2.11], "Al21": [2.3, 0.08, 4.79], "Al22": [10.54, 3.34, 0.12], "Al23": [7.59, 9.15, 4.2], "Al24": [10.59, 11.25, 8.12], "Al25": [3.98, 10.25, 1.8], "Al26": [8.38, 6.52, 2.61], "Al27": [1.57, 1.5, 6.78], "Al28": [7.94, 3.71, 8.82], "O29": [10.15, 5.16, 5.93], "O30": [2.06, 5.95, 10.19], "O31": [6.15, 1.55, 5.4], "O32": [7.86, 4.78, 10.47], "O33": [4.34, 1.95, 10.14], "O34": [0.55, 1.34, 8.21], "O35": [8.7, 1.38, 5.02], "O36": [0.85, 1.13, 5.23], "O37": [7.33, 5.46, 1.78], "O38": [0.73, 4.38, 8.18], "O39": [0.91, 10.24, 4.43], "O40": [10.05, 0.82, 2.66], "O41": [5.68, 9.67, 1.6], "O42": [4.01, 2.84, 1.74], "O43": [4.5, 1.97, 7.45], "O44": [2.85, 10.75, 3.15], "O45": [7.53, 3.79, 5.47], "O46": [6.48, 8.93, 5.52], "O47": [2.91, 9.05, 6.61], "O48": [7.57, 0.45, 1.4], "O49": [0.72, 5.58, 3.87], "O50": [8.55, 4.98, 7.77], "O51": [9.98, 6.33, 9.64], "O52": [4.97, 8.73, 10.13], "O53": [4.62, 10.82, 5.7], "O54": [7.49, 8.03, 2.77], "O55": [8.89, 5.62, 3.96], "O56": [4.78, 0.3, 2.25], "O57": [3.07, 10.34, 0.15], "O58": [0.81, 10.67, 1.45], "O59": [1.17, 3.09, 10.63], "O60": [0.91, 8.56, 0.13], "O61": [3.37, 6.75, 4.04], "O62": [2.13, 3.08, 6.52], "O63": [3.39, 4.72, 8.12], "O64": [10.51, 1.47, 0.44], "O65": [7.72, 6.84, 6.01], "O66": [2.46, 0.01, 6.62], "O67": [9.64, 6.78, 1.37], "O68": [3.65, 4.31, 11.01], "O69": [7.4, 7.72, -0.21], "O70": [4.5, 4.09, 5.25], "O71": [9.25, 9.3, 4.67], "O72": [5.19, 6.23, 9.57], "O73": [7.98, 2.1, 7.43], "O74": [9.51, 3.05, 9.51], "O75": [3.52, 1.48, 4.55], "O76": [1.89, 1.41, 2.39], "O77": [8.84, 3.21, 1.08], "O78": [2.42, 6.11, 1.73], "O79": [3.88, 10.71, 8.41], "O80": [5.09, 6.79, 6.32], "O81": [6.61, 7.99, 8.13], "O82": [2.16, 8.56, 9.12], "O83": [0.73, 8.02, 5.75], "O84": [0.52, 7.11, 8.06], "O85": [2.28, 5.75, 6.07], "O86": [10.27, 3.33, 3.86], "O87": [9.01, 0.02, 8.82], "O88": [6.41, 0.77, 9.01], "O89": [6.9, 10.75, 3.74], "O90": [5.02, 6.96, 1.79], "O91": [0.49, 4.81, 1.18], "O92": [7.39, 11.21, 6.59], "O93": [6.25, 3.36, 8.94], "O94": [0.96, 7.85, 3.17], "O95": [6.31, 3.35, 0.64], "O96": [0.62, 10.74, 9.84], "O97": [3.12, 8.65, 2.15], "Si98": [3.58, 10.49, 6.85], "Si99": [-0.05, 9.46, 5.51], "Si100": [6.43, 7.64, 6.51], "Si101": [3.56, 7.09, 2.4], "Si102": [1.43, 10.06, -0.04], "Si103": [7.59, 4.28, 0.76], "Si104": [5.33, 2.02, 8.82], "Si105": [2.13, 4.52, 7.2], "Si106": [0.58, 0.71, 1.92], "Si107": [10.25, 4.82, 4.34], "Si108": [7.6, 2.24, 5.79], "Si109": [7.7, 0.53, 8.07], "Si110": [5.96, 7.61, 9.55], "Si111": [4.73, 3.16, 0.37], "H112": [10.93, 9.98, 6.81]}}, "gap_in_hse06_ev": 5.57, "gap_in_r2scan_ev": 4.43, "levels": [{"charges": "+1/0", "above_valence_edge_in_hse06_ev": 4.57, "below_conduction_edge_in_hse06_ev": 1.0, "above_valence_edge_in_r2scan_ev": 3.67}, {"charges": "0/−1", "above_valence_edge_in_hse06_ev": 4.02, "below_conduction_edge_in_hse06_ev": 1.55, "above_valence_edge_in_r2scan_ev": 3.21}, {"charges": "+1/−1", "above_valence_edge_in_hse06_ev": 4.3, "below_conduction_edge_in_hse06_ev": 1.27, "above_valence_edge_in_r2scan_ev": 3.44}], "vertical_levels": [{"from_charge": "0", "to_charge": "+1", "above_valence_edge_in_hse06_ev": 2.04, "below_conduction_edge_in_hse06_ev": 3.53}, {"from_charge": "0", "to_charge": "−1", "above_valence_edge_in_hse06_ev": 5.89, "below_conduction_edge_in_hse06_ev": -0.32, "notes_on_hse06": ["Here it lies within the conduction band."]}, {"from_charge": "−1", "to_charge": "0", "above_valence_edge_in_hse06_ev": 1.3, "below_conduction_edge_in_hse06_ev": 4.27}], "u_by_charge_in_hse06_ev": {"0": -0.55}, "states_in_hse06": [{"charge": "+1", "unpaired_electrons": 0, "lowest_of_the_charges_tried_at_fermi_levels": "below 4.30 eV", "formation_energy_in_hse06_ev": 2.2, "formation_energy_in_r2scan_ev": 3.22, "correction_included_in_hse06_ev": 0.16, "bonds_of_the_added_H": "Si at 1.48 Å", "unpaired_electrons_tried_in_either_method": [0], "starts": {"HSE06": 1, "r²SCAN": 8}, "largest_force_ev_per_angstrom": 0.039, "relaxed_positions_of_atoms_that_moved_over_0.15_angstrom": {"Al2": [6.29, 11.1, 5.42], "Al5": [1.74, 8.15, 7.37], "Al6": [0.45, 3.09, 9.1], "Al22": [10.5, 3.52, 0.07], "Al24": [10.43, 11.99, 9.2], "Al27": [1.44, 1.42, 6.92], "O34": [0.55, 1.43, 8.48], "O38": [0.73, 4.55, 8.19], "O40": [10.12, 0.94, 2.55], "O62": [1.92, 3.04, 6.66], "O64": [10.56, 1.26, 0.22], "O71": [9.28, 9.01, 4.4], "O76": [1.93, 1.43, 2.24], "O82": [2.27, 8.4, 9.09], "O87": [8.82, 0.17, 9.13], "O88": [6.27, 0.76, 8.92], "Si99": [-0.09, 9.36, 5.37], "H112": [10.55, 10.02, 6.38]}}, {"charge": "0", "unpaired_electrons": 1, "carriers": "on or beside the defect", "formation_energy_in_hse06_ev": 6.77, "formation_energy_in_r2scan_ev": 6.9, "bonds_of_the_added_H": "Si at 1.48 Å", "atoms_with_most_spin": [{"atom": "Al24", "spin": 0.43, "from_the_added_atom_angstrom": 2.6, "bonds": "O at 1.71, O at 1.73, O at 1.86 Å"}, {"atom": "H112", "spin": 0.17}, {"atom": "Al5", "spin": 0.1, "from_the_added_atom_angstrom": 2.9, "bonds": "O at 1.73, O at 1.76, O at 1.82, O at 1.88 Å"}], "unpaired_electrons_tried_in_either_method": [1], "starts": {"HSE06": 1, "r²SCAN": 14}, "largest_force_ev_per_angstrom": 0.044, "relaxed_positions_of_atoms_that_moved_over_0.15_angstrom": {"Al2": [6.33, 11.15, 5.4], "Al5": [1.59, 8.35, 7.4], "Al23": [7.55, 9.08, 4.04], "Al24": [10.63, 11.38, 8.34], "O39": [0.82, 10.27, 4.28], "O44": [2.94, 10.67, 3.25], "O53": [4.73, 10.82, 5.85], "O54": [7.33, 7.95, 2.68], "O71": [9.26, 8.89, 4.14], "O76": [1.9, 1.32, 2.55], "O87": [9.01, 0.12, 8.98], "O92": [7.54, 11.19, 6.62], "O96": [0.69, 10.95, 10.07], "Si99": [-0.19, 9.37, 5.2], "H112": [10.25, 10.11, 6.13]}}, {"charge": "−1", "unpaired_electrons": 0, "carriers": "on or beside the defect", "lowest_of_the_charges_tried_at_fermi_levels": "above 4.30 eV", "formation_energy_in_hse06_ev": 10.8, "formation_energy_in_r2scan_ev": 10.11, "correction_included_in_hse06_ev": 0.28, "bonds_of_the_added_H": "Si at 1.48 Å", "shortest_new_or_shortened_unbridged_contacts_between_the_films_cations": ["Al18–Si99 at 2.55 Å"], "unpaired_electrons_tried_in_either_method": [0, 2], "starts": {"HSE06": 1, "r²SCAN": 16}, "largest_force_ev_per_angstrom": 0.032, "relaxed_positions_of_atoms_that_moved_over_0.15_angstrom": {"Al2": [6.3, 10.97, 5.4], "Al3": [1.46, 9.46, 3.05], "Al5": [1.36, 8.75, 7.56], "Al7": [8.23, 5.11, 5.93], "Al8": [6.08, 8.1, 1.12], "Al10": [10.34, 1.47, 4.35], "Al11": [3.63, 9.42, 9.73], "Al13": [4.79, 2.47, 5.74], "Al21": [2.76, 0.16, 4.99], "Al23": [7.48, 8.91, 3.96], "Al24": [10.61, 11.32, 8.42], "Al25": [3.9, 10.26, 1.95], "Al26": [8.41, 6.65, 2.71], "Al27": [1.53, 1.35, 6.89], "O31": [6.29, 1.35, 5.41], "O35": [8.88, 1.15, 5.15], "O36": [1.08, 0.89, 5.25], "O39": [0.29, 9.89, 4.28], "O43": [4.68, 2.0, 7.43], "O44": [2.76, 10.69, 3.39], "O45": [7.64, 3.55, 5.52], "O47": [2.72, 9.06, 6.5], "O48": [7.56, 0.53, 1.57], "O52": [5.04, 8.52, 10.31], "O53": [4.58, 10.71, 5.6], "O54": [7.16, 7.95, 2.52], "O55": [8.8, 5.33, 3.86], "O56": [4.73, 0.29, 2.4], "O60": [0.86, 8.66, 0.02], "O62": [2.04, 2.96, 6.63], "O65": [7.42, 6.58, 5.89], "O66": [2.7, 0.09, 6.82], "O69": [7.47, 7.66, -0.37], "O71": [9.06, 8.07, 3.91], "O72": [5.19, 6.15, 9.43], "O73": [8.04, 1.91, 7.48], "O75": [3.71, 1.6, 4.55], "O79": [4.14, 10.35, 8.37], "O80": [4.86, 6.94, 6.26], "O83": [0.41, 10.17, 7.64], "O84": [0.5, 7.23, 7.96], "O85": [2.23, 5.62, 6.0], "O86": [10.43, 3.18, 4.17], "O87": [8.97, -0.05, 9.04], "O89": [6.98, 10.62, 3.75], "O90": [4.83, 6.98, 1.6], "O92": [7.31, 11.04, 6.79], "O96": [0.73, 11.07, 10.18], "Si99": [-0.34, 8.61, 5.08], "Si100": [6.31, 7.58, 6.43], "Si108": [7.74, 2.0, 5.85], "Si109": [7.7, 0.42, 8.21], "H112": [9.68, 9.06, 5.98]}}], "notes_on_the_results": {"warnings": ["HSE06 often shares a hole between two O in silica, as at five of our six sites of Al there, where spin resonance finds it on one."]}}